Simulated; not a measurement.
{"formula": "AuSb2P", "space_group": "Cm", "property": "plasma frequency and Fermi velocity", "method": {"name": "r²SCAN", "program": "The DFT code and BoltzTraP2 26.3.1", "known_error": "In our tests on 28 metals, its plasma frequencies missed the measured ones by 13% in the median and were mostly too high, most of all in the magnets Fe and FeSn, at 1.7 and 2.6 times the measured."}, "notes": ["BoltzTraP2 interpolated the bands from 684 irreducible k-points. The sums over the Fermi surface are at 300 K, without spin–orbit coupling. The plasma frequency is Drude's, unscreened. All electrons are taken to have one mean free path λ, which isn't calculated. Correlations that make electrons heavier are left out."], "values": {"plasma_frequency_eV": 6.81, "rms_fermi_velocity_1e5_m_per_s": 11.7, "resistivity_times_mean_free_path_1e-16_ohm_m2": 12.8, "lowest_plasma_frequency_eV": 5.95, "highest_plasma_frequency_eV": 7.83, "resistivity_times_mean_free_path_along_best_axis_1e-16_ohm_m2": 9.65, "resistivity_times_mean_free_path_along_worst_axis_1e-16_ohm_m2": 17.0}, "structure": {"cell": {"a": 11.898, "b": 3.811, "c": 4.343, "beta": 109.94}, "sites": [["Au", "2a", 0, 0, 0], ["Sb", "2a", 0.2469, 0, 0.1842], ["Sb", "2a", 0.5154, 0, 0.5165], ["P", "2a", 0.7747, 0, 0.8176]], "relaxed_in": "r²SCAN", "starting_structure": "a calculated one from the Alexandria database"}, "ground_state": {"method": "r²SCAN", "program": "dft", "energy_above_hull_meV_per_atom": 118, "magnetic_order": "none"}, "notes_on_the_results": {"notes": ["The plasma frequency is 7.83 eV at 7° from the normal to the bc plane, 6.53 along b and 5.95 at 7° from c, with a root mean square of 6.81. On their own k-mesh, these sums have 0.30 states per eV and atom at the Fermi level.", "The resistivity times λ is 9.65 × 10⁻¹⁶ Ω m² at 7° from the normal to the bc plane, 13.9 along b and 17.0 at 7° from c, with a harmonic mean of 12.8."]}, "run_times": {"this_property": ["r²SCAN single point with band energies, 2 runs (4 atoms, 480 k-points): 31 s (bands at 238 k-points) and 46 s (bands at 320 k-points) on 4 vCPUs (Intel Xeon).", "r²SCAN single point with band energies (4 atoms, 480 k-points, bands at 684 k-points): 17 s on 16 vCPUs (Intel Xeon).", "BoltzTraP2, band interpolation and Boltzmann transport, 2 runs (4 atoms, 4 bands): 9 s (238 irreducible k-points) and 10 s (684 irreducible k-points) on 4 vCPUs (AMD EPYC).", "Together these used 11 vCPU-minutes."]}}